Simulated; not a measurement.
{"formula": "RbKHF", "space_group": "R3m", "property": "orbital make-up of the electronic states", "method": {"name": "r²SCAN, with Löwdin's projections of the states", "program": "our DFT code", "known_error": "In our tests on 61 crystals, our DFT code and VASP agreed within 0.05 eV on a centre and 1 point on a share nine times in ten, but another choice of orbitals often changes a share by 10 to 60% of itself, and typically moves a centre by 0.1 eV, or by 0.3 for an early metal's d and 0.7 for a metal's p."}, "notes": ["Our DFT code projects the states on free atoms' orbitals, made orthogonal by Löwdin's method, and our own script averages over energy, so counts and shares are approximate.", "A shell's centre is the mean energy of the middle 80% of its filled states, over all its element's atoms, and its marks are the means around their 10% and 90% points. Its count includes its share of the bonds, so a formally empty shell has one too.", "What a shell has below the lowest energy that is counted, as in the 2s bands of N, O and F, is left out, so its count can be short.", "Energies are from the valence-band top, and states are counted down to −12 eV, or −17 for Rb 4p and K 3p. A shell may have gaps between its marks, so its centre is a mean and needn't be a level. Weight in a distant band can pull a mark far out, and the centre too.", "The shares of the highest filled and the lowest empty state are means over any states that are degenerate with them. Those within 0.3 eV can differ, since a flatter band nearby can outweigh that state.", "These states are calculated without spin–orbit coupling, which would split Rb 4p.", "The remaining notes are on the crystal's structure and ground state.", "The gap in r²SCAN is typically 20 to 30% too narrow, by our tests."], "caution": "Some of these results are doubtful; see the notes after them.", "values": {"filled_shells": {"Rb 4p": {"electrons_per_atom": 6.0, "centre_eV": -10.26, "lower_mark_eV": -10.5, "upper_mark_eV": -10.1}, "K 3p": {"electrons_per_atom": 6.0, "centre_eV": -12.76, "lower_mark_eV": -12.8, "upper_mark_eV": -12.7}, "H 1s": {"electrons_per_atom": 1.6, "centre_eV": -0.23, "lower_mark_eV": -0.6, "upper_mark_eV": 0.0}, "F 2p": {"electrons_per_atom": 5.8, "centre_eV": -3.18, "lower_mark_eV": -3.3, "upper_mark_eV": -3.1}}, "shares_within_0.3_eV_of_the_valence_band_top_percent": {"H 1s": 87, "F 2p": 1, "the rest": 13}, "shares_within_0.3_eV_of_the_conduction_band_bottom_percent": {"H 1s": 1, "F 2p": 1, "the rest": 99}, "shares_of_the_highest_filled_state_percent": {"H 1s": 94, "the rest": 6}, "shares_of_the_lowest_empty_state_percent": {"the rest": 100}}, "structure": {"cell": {"a": 3.974, "c": 19.558}, "sites": [["Rb", "3a", 0, 0, 0], ["K", "3a", 0, 0, 0.4913], ["H", "3a", 0, 0, 0.2406], ["F", "3a", 0, 0, 0.7498]], "relaxed_in": "r²SCAN", "starting_structure": "a calculated one from the Alexandria database"}, "ground_state": {"method": "r²SCAN", "program": "our DFT code", "energy_above_hull_meV_per_atom": 15, "magnetic_order": "none"}, "notes_on_the_results": {"notes": ["The highest energy at which Rb 4p holds most of the states is −10.00 eV, and the next band begins 6.60 eV above that. The highest energy at which K 3p holds most of the states is −12.60 eV, and the next band begins 1.95 eV above that.", "The rest of the states lies in shells that aren't named, such as most elements' outer s, or in no orbital, as between the atoms. At the conduction-band bottom it is so large that the named shells are a poor description. Most metals' empty p shells aren't projected on, so their neighbours' counts and shares take in part of that weight."]}, "run_times": {"this_property": ["Our DFT code, r²SCAN single point with density of states (4 atoms, 8×8×8 k-mesh, 16×16×16 k-mesh for the density of states): 54 s on 4 vCPUs (Intel Xeon)."]}}